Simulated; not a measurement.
{"formula": "KMnCl3·2H2O", "space_group": "P-1", "property": "orbital make-up of the electronic states", "method": {"name": "r²SCAN+U (U = 1.7 eV on Mn), with Löwdin's projections of the states", "program": "our DFT code", "known_error": "In our tests on eleven compounds of Cr to Ni, VASP's U, which acts on other orbitals than our DFT code's, gave the d states 1 to 9 points more of the valence edge, in one made the lowest empty state another band's, and moved the d states' centre up by up to 0.4 eV and the anion's p down by up to 0.6 in the five where those were compared, while another choice of orbitals often changes a share by 10 to 60% of itself."}, "notes": ["Our DFT code projects the states on free atoms' orbitals, made orthogonal by Löwdin's method, and our own script averages over energy, so counts and shares are approximate.", "A shell's centre is the mean energy of the middle 80% of its filled states, over all its element's atoms, and its marks are the means around their 10% and 90% points. Its count includes its share of the bonds, so a formally empty shell has one too.", "What a shell has below the lowest energy that is counted, as in the 2s bands of N, O and F, is left out, so its count can be short.", "Energies are from the valence-band top, and states are counted down to −12 eV, or −17 for K 3p. A shell may have gaps between its marks, so its centre is a mean and needn't be a level. Weight in a distant band can pull a mark far out, and the centre too.", "The U lowers the filled states of the shell that it acts on and raises the empty ones, so these figures depend on its size.", "The shares of the highest filled and the lowest empty state are means over any states that are degenerate with them. Those within 0.3 eV can differ, since a flatter band nearby can outweigh that state.", "The remaining notes are on the crystal's structure and ground state.", "In our tests on five chlorides and bromides, the gap in r²SCAN with a U was up to 1.5 eV too narrow.", "r²SCAN+U can choose the wrong magnetic order, or give one to a crystal that really has none."], "caution": "Some of these results are doubtful; see the notes after them.", "structure": {"cell": {"a": 6.412, "b": 6.916, "c": 9.269, "alpha": 69.12, "beta": 88.93, "gamma": 67.57}, "sites": [["K", "2i", 0.0824, 0.1414, 0.1967], ["Mn", "2i", 0.3792, 0.4673, 0.3248], ["O", "2i", 0.267, 0.2149, 0.4808], ["O", "2i", 0.4691, 0.7384, 0.166], ["H", "2i", 0.1056, 0.2653, 0.4927], ["H", "2i", 0.3452, 0.0938, 0.5805], ["H", "2i", 0.3753, 0.2775, 0.8131], ["H", "2i", 0.4537, 0.7529, 0.0573], ["Cl", "2i", 0.0027, 0.3442, 0.8341], ["Cl", "2i", 0.243, 0.7037, 0.4978], ["Cl", "2i", 0.4404, 0.7993, 0.812]], "relaxed_in": "r²SCAN+U (U = 1.7 eV on Mn)", "starting_structure": "a measured one from the Crystallography Open Database"}, "values": {"filled_shells": {"K 3p": {"electrons_per_atom": 6.0, "centre_eV": -12.2, "lower_mark_eV": -12.3, "upper_mark_eV": -12.1}, "Mn 3d": {"electrons_per_atom": 5.2, "centre_eV": -2.45, "lower_mark_eV": -4.1, "upper_mark_eV": -0.4}, "O 2p": {"electrons_per_atom": 5.0, "centre_eV": -5.25, "lower_mark_eV": -8.4, "upper_mark_eV": -2.3}, "H 1s": {"electrons_per_atom": 0.4, "centre_eV": -7.88, "lower_mark_eV": -8.6, "upper_mark_eV": -4.4}, "Cl 3p": {"electrons_per_atom": 5.7, "centre_eV": -2.05, "lower_mark_eV": -3.5, "upper_mark_eV": -1.1}}, "shares_within_0.3_eV_of_the_valence_band_top_percent": {"Cl 3p": 50, "Mn 3d": 40, "O 2p": 8, "the rest": 2}, "shares_within_0.3_eV_of_the_conduction_band_bottom_percent": {"H 1s": 13, "Cl 3p": 3, "O 2p": 1, "the rest": 84}, "shares_of_the_highest_filled_state_percent": {"Cl 3p": 59, "Mn 3d": 37, "O 2p": 3, "the rest": 1}, "shares_of_the_lowest_empty_state_percent": {"H 1s": 12, "Cl 3p": 1, "the rest": 86}, "other_spins_edge_below_the_valence_band_top_eV": 1.11, "other_spins_edge_above_the_conduction_band_bottom_eV": 0.36, "top_and_bottom_have_opposite_spins": false}, "ground_state": {"method": "r²SCAN+U", "program": "our DFT code", "energy_above_hull_meV_per_atom": 0, "magnetic_order": "ferromagnetic", "kind_of_order_is_decided_in_this_method": false}, "notes_on_the_results": {"notes": ["The highest energy at which K 3p holds most of the states is −12.11 eV, and the next band begins 3.45 eV above that.", "The rest of the states lies in shells that aren't named, such as most elements' outer s, or in no orbital, as between the atoms. At the conduction-band bottom it is so large that the named shells are a poor description. Most metals' empty p shells aren't projected on, so their neighbours' counts and shares take in part of that weight.", "The remaining notes are on the crystal's structure and ground state.", "The magnetic order is undecided, since the lowest states are too close to rank with confidence.", "The gap depends on the order: in r²SCAN+U and on the same k-points, another state, with opposed spins and no net moment, has a gap that is 0.22 eV wider."]}, "run_times": {"this_property": ["Our DFT code, r²SCAN+U single point with density of states (22 atoms, 75 k-points, 700-point k-mesh for the density of states, spin-polarised): 2.0 min on 16 vCPUs (AMD EPYC)."]}}